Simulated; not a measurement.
{"formula": "ZnMoO4", "space_group": "P2_1/c", "property": "phonon spectrum", "method": {"name": "harmonic phonons by finite displacements in r²SCAN", "program": "The DFT code for the forces and phonopy 4.13 for the interpolation, with our own scripts for the force constants and sums", "known_error": "In our tests of r²SCAN on insulators without moments, the highest optical frequency at Γ, without any longitudinal shift, was typically 1.3% from the measured one (91 crystals) and the entropy at 298 K 1.2% (62), with nine in ten within about 6 and 4%, but one soft polar mode was 30% too low."}, "notes": ["The force constants are from frozen waves at 8 distinct wavevectors, on a superlattice that is at least 10 Å across.", "The LO–TO splitting is from Born charges and ε∞ found by perturbation theory with r²SCAN.", "The optical frequencies at Γ are without the shift of the longitudinal modes.", "The sums over the modes are given whether or not the crystal survives to each temperature, and leave out anharmonicity and thermal expansion.", "An instability between the calculated wavevectors could be missed, as could a weak one to a uniform strain.", "The Debye temperature is that of a Debye spectrum with the same mean frequency, and can lie far from the usual one, which rests on the sound waves.", "The dispersion's lines are in the reciprocal axes of the conventional cell, and run from Γ up to the wave that doubles the primitive cell. A point with * is interpolated, which is least sure for the lowest branches, and can make a real mode imaginary. At ζ = 0 the longitudinal modes have their shift for that direction.", "Wavevectors q are in the reciprocal axes of the conventional cell.", "The remaining notes are on the crystal's structure and ground state.", "In a wide-gap oxide of Ti, V, Nb, Ta, Mo or W, the gap in r²SCAN is typically 0 to 15% below the measured edge of absorption, by our tests."], "caution": "The crystal's structure or ground state is in some doubt; see the notes after the results.", "values": {"has_imaginary_modes": false, "highest_frequency_cm-1": 971, "optical_frequencies_at_gamma_cm-1": [70, 76, 81, 82, 89, 100, 102, 106, 108, 109, 111, 123, 131, 138, 139, 155, 167, 172, 172, 179, 193, 202, 204, 204, 210, 210, 225, 226, 230, 251, 252, 268, 279, 281, 292, 312, 312, 327, 331, 336, 341, 349, 350, 352, 359, 368, 371, 394, 402, 424, 431, 436, 436, 711, 736, 814, 823, 828, 837, 846, 847, 850, 886, 910, 933, 936, 940, 943, 949], "highest_longitudinal_frequency_at_gamma_cm-1": 971, "frequencies_at_zone_boundary_cm-1": {"q = (0, 1/2, 0)": [40, 40, 43, 43, 70, 70, 84, 84, 99, 99, 107, 107, 121, 121, 132, 132, 149, 149, 157, 157, 165, 165, 182, 182, 189, 189, 211, 211, 224, 224, 237, 237, 260, 260, 272, 272, 288, 288, 323, 323, 325, 325, 339, 339, 354, 354, 363, 363, 367, 367, 395, 395, 423, 423, 437, 437, 748, 748, 817, 817, 837, 837, 846, 846, 892, 892, 936, 936, 939, 939, 949, 949], "q = (1/2, 1/2, 0)": [47, 47, 72, 72, 82, 82, 86, 86, 102, 102, 111, 111, 121, 121, 125, 125, 144, 144, 151, 151, 172, 172, 185, 185, 195, 195, 211, 211, 216, 216, 232, 232, 259, 259, 270, 270, 283, 283, 312, 312, 314, 314, 334, 334, 346, 346, 368, 368, 375, 375, 405, 405, 428, 428, 432, 432, 737, 737, 830, 830, 836, 836, 845, 845, 903, 903, 919, 919, 938, 938, 953, 953], "q = (1/2, 0, 1/2)": [47, 47, 75, 75, 83, 83, 93, 93, 102, 102, 110, 110, 122, 122, 128, 128, 136, 136, 162, 162, 167, 167, 179, 179, 206, 206, 207, 207, 223, 223, 233, 233, 260, 260, 273, 273, 280, 280, 294, 294, 324, 324, 332, 332, 348, 348, 364, 364, 370, 370, 396, 396, 424, 424, 439, 439, 753, 753, 823, 823, 840, 840, 857, 857, 881, 881, 931, 931, 935, 935, 956, 956], "q = (1/2, 0, 0)": [48, 49, 64, 65, 67, 76, 80, 95, 96, 97, 114, 116, 117, 120, 127, 128, 140, 143, 144, 159, 170, 174, 186, 189, 192, 198, 200, 210, 210, 228, 232, 236, 263, 264, 267, 268, 283, 291, 309, 313, 319, 326, 333, 338, 342, 350, 362, 367, 368, 376, 401, 405, 413, 426, 429, 431, 743, 760, 807, 836, 837, 848, 850, 862, 875, 881, 928, 930, 934, 941, 951, 959], "q = (0, 0, 1/2)": [48, 48, 52, 52, 71, 71, 88, 88, 102, 102, 111, 111, 118, 118, 132, 132, 147, 147, 156, 156, 173, 173, 179, 179, 204, 204, 216, 216, 221, 221, 227, 227, 267, 267, 270, 270, 280, 280, 298, 298, 326, 326, 334, 334, 352, 352, 366, 366, 367, 367, 413, 413, 425, 425, 443, 443, 727, 727, 826, 826, 831, 831, 844, 844, 890, 890, 934, 934, 941, 941, 956, 956], "q = (0, 1/2, 1/2)": [50, 50, 50, 50, 73, 73, 90, 90, 97, 97, 106, 106, 115, 115, 152, 152, 154, 154, 154, 154, 168, 168, 169, 169, 197, 197, 207, 207, 220, 220, 240, 240, 269, 269, 270, 270, 285, 285, 295, 295, 327, 327, 340, 340, 351, 351, 359, 359, 368, 368, 414, 414, 414, 414, 444, 444, 757, 757, 817, 817, 831, 831, 842, 842, 883, 883, 936, 936, 939, 939, 955, 955], "q = (1/2, 1/2, 1/2)": [69, 69, 76, 76, 85, 85, 90, 90, 99, 99, 115, 115, 123, 123, 132, 132, 147, 147, 151, 151, 159, 159, 182, 182, 203, 203, 206, 206, 226, 226, 232, 232, 264, 264, 268, 268, 283, 283, 289, 289, 321, 321, 332, 332, 348, 348, 363, 363, 374, 374, 399, 399, 431, 431, 436, 436, 740, 740, 830, 830, 842, 842, 845, 845, 904, 904, 917, 917, 938, 938, 953, 953]}, "dispersion_cm-1": {"(ζ, 0, 0)": {"ζ = 0": [0, 0, 0, 70, 76, 81, 82, 96, 100, 102, 106, 109, 109, 111, 123, 131, 138, 139, 155, 172, 172, 179, 180, 193, 202, 204, 204, 210, 210, 225, 226, 230, 251, 252, 279, 280, 281, 292, 312, 317, 327, 331, 336, 343, 349, 352, 352, 359, 371, 377, 394, 402, 424, 436, 436, 436, 736, 738, 814, 823, 828, 837, 846, 850, 871, 910, 928, 936, 940, 943, 949, 959], "ζ = 1/4*": [30, 36, 57, 61, 70, 83, 84, 90, 97, 97, 103, 106, 116, 118, 129, 130, 136, 142, 155, 163, 168, 180, 180, 189, 193, 199, 206, 209, 217, 224, 230, 232, 258, 258, 274, 276, 280, 293, 309, 319, 324, 327, 336, 342, 345, 346, 359, 365, 368, 374, 400, 405, 417, 428, 432, 434, 740, 750, 811, 828, 829, 844, 850, 856, 871, 897, 931, 933, 935, 942, 950, 959], "ζ = 1/2": [48, 49, 64, 65, 67, 76, 80, 95, 96, 97, 114, 116, 117, 120, 127, 128, 140, 143, 144, 159, 170, 174, 186, 189, 192, 198, 200, 210, 210, 228, 232, 236, 263, 264, 267, 268, 283, 291, 309, 313, 319, 326, 333, 338, 342, 350, 362, 367, 368, 376, 401, 405, 413, 426, 429, 431, 743, 760, 807, 836, 837, 848, 850, 862, 875, 881, 928, 930, 934, 941, 951, 959]}, "(0, ζ, 0)": {"ζ = 0": [0, 0, 0, 70, 76, 81, 82, 89, 100, 102, 106, 108, 109, 111, 123, 137, 139, 145, 155, 167, 172, 174, 179, 193, 204, 204, 210, 210, 212, 225, 227, 230, 252, 268, 270, 279, 292, 292, 312, 312, 327, 331, 336, 341, 350, 352, 357, 359, 368, 371, 394, 402, 424, 431, 436, 437, 711, 781, 814, 823, 828, 837, 846, 847, 886, 898, 933, 936, 939, 943, 946, 949], "ζ = 1/4*": [21, 23, 38, 59, 69, 76, 85, 85, 98, 99, 106, 107, 110, 122, 133, 136, 141, 145, 154, 164, 168, 174, 179, 188, 190, 199, 206, 217, 217, 224, 232, 234, 254, 266, 270, 277, 289, 290, 317, 317, 327, 331, 337, 339, 348, 354, 361, 363, 366, 370, 393, 399, 423, 428, 436, 437, 723, 771, 814, 823, 828, 839, 843, 849, 887, 897, 934, 937, 938, 942, 947, 949], "ζ = 1/2": [40, 40, 43, 43, 70, 70, 84, 84, 99, 99, 107, 107, 121, 121, 132, 132, 149, 149, 157, 157, 165, 165, 182, 182, 189, 189, 211, 211, 224, 224, 237, 237, 260, 260, 272, 272, 288, 288, 323, 323, 325, 325, 339, 339, 354, 354, 363, 363, 367, 367, 395, 395, 423, 423, 437, 437, 748, 748, 817, 817, 837, 837, 846, 846, 892, 892, 936, 936, 939, 939, 949, 949]}, "(0, 0, ζ)": {"ζ = 0": [0, 0, 0, 70, 76, 81, 82, 89, 100, 102, 106, 109, 111, 119, 123, 131, 138, 139, 155, 167, 172, 179, 188, 193, 202, 204, 204, 210, 211, 225, 226, 236, 251, 252, 271, 279, 281, 292, 312, 314, 327, 331, 336, 342, 349, 352, 352, 359, 371, 375, 394, 402, 424, 436, 436, 452, 717, 736, 814, 823, 828, 837, 846, 850, 873, 910, 932, 936, 940, 943, 949, 958], "ζ = 1/4*": [26, 26, 45, 63, 73, 75, 77, 88, 105, 105, 107, 114, 116, 122, 129, 130, 136, 142, 157, 161, 170, 179, 186, 187, 199, 203, 213, 214, 215, 221, 229, 230, 252, 260, 273, 276, 281, 292, 302, 308, 324, 331, 332, 338, 349, 351, 362, 363, 368, 369, 405, 408, 423, 433, 437, 449, 720, 733, 819, 825, 828, 838, 842, 849, 878, 904, 933, 936, 939, 943, 953, 957], "ζ = 1/2": [48, 48, 52, 52, 71, 71, 88, 88, 102, 102, 111, 111, 118, 118, 132, 132, 147, 147, 156, 156, 173, 173, 179, 179, 204, 204, 216, 216, 221, 221, 227, 227, 267, 267, 270, 270, 280, 280, 298, 298, 326, 326, 334, 334, 352, 352, 366, 366, 367, 367, 413, 413, 425, 425, 443, 443, 727, 727, 826, 826, 831, 831, 844, 844, 890, 890, 934, 934, 941, 941, 956, 956]}}, "density_of_states": {"bin_width_cm-1": 50, "percent_of_modes": [2, 11, 12, 10, 9, 9, 9, 7, 7, 0, 0, 0, 0, 0, 2, 1, 7, 3, 7, 3]}, "mean_frequency_cm-1": 370, "mean_frequency_by_element_cm-1": {"Zn": 176, "Mo": 293, "O": 438}, "debye_temperature_of_the_mean_frequency_K": 710, "widest_gap_cm-1": 242, "branch_groups": [{"branches": 32, "range_cm-1": [0, 242], "kinetic_energy_percent": {"O": 46, "Zn": 31, "Mo": 23}}, {"branches": 18, "range_cm-1": [251, 380], "kinetic_energy_percent": {"O": 79, "Mo": 11}}, {"branches": 6, "range_cm-1": [393, 469], "kinetic_energy_percent": {"O": 90}}, {"branches": 2, "range_cm-1": [711, 781], "kinetic_energy_percent": {"O": 79, "Mo": 20}}, {"branches": 14, "range_cm-1": [807, 971], "kinetic_energy_percent": {"O": 87, "Mo": 13}}], "zero_point_energy_meV_per_atom": 68.9, "vibrational_free_energy_meV_per_atom": {"50 K": 69, "100 K": 66, "200 K": 55, "298 K": 35, "600 K": -60, "1000 K": -240}, "vibrational_entropy_J_per_K_mol_atoms": {"50 K": 2.2, "100 K": 6.8, "200 K": 15.5, "298 K": 22.4, "600 K": 37.0, "1000 K": 49.0}, "isochoric_heat_capacity_J_per_K_mol_atoms": {"50 K": 4.1, "100 K": 9.5, "200 K": 15.6, "298 K": 18.8, "600 K": 22.7, "1000 K": 24.1}, "isochoric_specific_heat_at_298_K_J_per_g_K": 0.5, "mean_on_site_force_constant_N_per_m": {"Zn": 150, "Mo": 944, "O": 263}, "rms_displacement_along_one_axis_at_298_K_Å": {"Zn": 0.107, "Mo": 0.1, "O": 0.131}, "rms_displacement_along_one_axis_at_0_K_Å": {"Zn": 0.045, "Mo": 0.037, "O": 0.066}, "rms_displacement_by_axis_at_298_K_Å": {"Zn": {"a": 0.105, "b": 0.104, "c": 0.113}, "Mo": {"a": 0.098, "b": 0.092, "c": 0.11}, "O": {"a": 0.13, "b": 0.122, "c": 0.141}}}, "measured": ["Measured on ZnMoO4 (P2/c): highest zone-centre phonon 878 cm⁻¹ (powder, FT-Raman).", "Measured on ZnMoO4 (P-1): standard entropy 133.72 J/(mol K).", "Measured on ZnMoO4 (P-1): standard entropy 22.287 J/(K·mol of atoms)."], "structure": {"cell": {"a": 5.243, "b": 8.404, "c": 8.27, "beta": 113.31}, "sites": [["Zn", "4e", 0.0808, 0.0358, 0.3351], ["Mo", "4e", 0.3553, 0.6967, 0.5675], ["O", "4e", 0.124, 0.6359, 0.0135], ["O", "4e", 0.251, 0.5705, 0.3807], ["O", "4e", 0.3197, 0.5979, 0.7446], ["O", "4e", 0.305, 0.23, 0.3696]], "relaxed_in": "r²SCAN", "starting_structure": "a calculated one from the Alexandria database"}, "ground_state": {"method": "r²SCAN", "program": "dft", "energy_above_hull_meV_per_atom": 0, "magnetic_order": "none"}, "notes_on_the_results": {"notes": ["The zone's boundary is listed only where a wave doubles the cell. The softest mode there has 48% of its kinetic energy on Mo, 29% on O and 23% on Zn, and moves the atoms mostly along a.", "The remaining notes are on the crystal's structure and ground state.", "The crystal's relaxation moved far from the starting structure."]}, "run_times": {"this_property": ["r²SCAN single point, 37 runs (24 atoms, 32 k-points): 22 to 39 s each on 4 vCPUs (AMD EPYC), summing to 21 min.", "r²SCAN single point, 126 runs (48 atoms, 16 k-points): 15 to 34 s each on 16 vCPUs, summing to 48 min.", "r²SCAN DFPT permittivity and Born charges with their ground state (24 atoms, 36 k-points, further k-points of its own for the field's response): 24 s on 16 vCPUs (AMD EPYC).", "phonopy, phonon spectrum and thermal properties from given force constants (24 atoms): 15 s on 4 vCPUs (Intel Xeon).", "phonopy, phonon density of states from given force constants (24 atoms): 5 s on 4 vCPUs (Intel Xeon).", "phonopy, phonon dispersion from given force constants (24 atoms): 2 s on 4 vCPUs (Intel Xeon).", "Together these used 14 vCPU-hours."]}}